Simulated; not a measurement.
{"formula": "MgF2", "space_group": "Pbcn", "property": "point defect", "of": {"defect": "Al on Mg's site"}, "method": {"name": "HSE06 supercell at one k-point, with the atoms held where r²SCAN left them after a search in PBEsol, and corrected for its size", "program": "VASP 6.6.1, with our DFT code for the band gap and the permittivities, and pydefect 0.10.1 for the correction", "known_error": "Twenty donors' levels were 0.13 eV from measured ones on average, but the eight deeper than 0.1 eV were 0.3 off and the worst 1.2."}, "notes": ["Charges from +1 to −1 were calculated, in a supercell of 96 atoms whose images lie 10.7 Å apart. There, at one mean-value k-point, away from Γ, VASP relaxed nine defect structures with PBEsol, and then, with r²SCAN, the best at each charge that the defect held. A relaxation stops, often at its first step in the second functional, once it is predicted to gain under 4 meV more in the first or 8 meV in the second, and that gain is counted. One that runs out of steps may have up to 50 meV left. The size correction (after Kumagai and Oba) uses a static permittivity of 5.3 to 5.5 by axis.", "Only the nearest neighbours are listed, so longer bonds may be left out.", "The remaining notes are on the crystal's structure and ground state.", "The gap of a halide in r²SCAN is typically 25 to 35% too narrow, by our tests."], "caution": "Some of these results are doubtful; see the notes after them.", "structure": {"cell": {"a": 4.582, "b": 5.554, "c": 5.045}, "sites": [["Mg", "4c", 0, 0.1565, 0.25], ["F", "8d", 0.2297, 0.1151, 0.5822]], "relaxed_in": "r²SCAN", "starting_structure": "a calculated one from the Materials Cloud three-dimensional crystals database, as copied in the data set Massive Atomic Diversity"}, "values": {"host_band_gap_eV": 9.66, "stable_charges": [1, 0], "further_charges_may_be_stable": true, "transition_levels": [{"charges": "+1/0", "above_valence_band_eV": null, "below_conduction_band_eV": null}]}, "ground_state": {"method": "r²SCAN", "program": "our DFT code", "energy_above_hull_meV_per_atom": 7, "magnetic_order": "none"}, "notes_on_the_results": {"notes": ["VASP then ran HSE06 on two of the defect's structures and on the perfect cell, with the atoms held. Those are the states that were stable in r²SCAN or might become so, and the hybrid hasn't tested any other charge. The valence-band top is the perfect cell's highest level, moved by r²SCAN's step from its k-point to the true top, and the gap of 9.7 eV is HSE06's by our DFT code.", "As the Fermi level rises through the gap, the defect's charge goes from +1 to 0. (+1/0) isn't settled: at a charge of 0, the study in r²SCAN, with self-interaction taken out, traps its electron, and the hybrid binds it less than that study does, and by under 0.6 eV if at all, on a structure from that study. It isn't known whether the defect can turn negative.", "Counting from the valence-band top, the study from r²SCAN's energies, in the same gap, has (+1/0) at 8.59 eV. That study's energy at a charge of 0 isn't plain r²SCAN's, whose self-interaction tends to spread a carrier. The trapped electron's energy is taken from its orbital, as calculated in the same structure without that carrier. Not all of that study's levels are settled.", "At a charge of +1, it has 6 F at 1.81 to 1.87 Å, where Mg had 6 F at 1.96 to 2.02 Å.", "With self-interaction taken out, the study in r²SCAN traps an electron 1.08 eV from the conduction-band bottom, at a charge of 0. Methods can differ by half an eV or more on such a carrier, even on one structure.", "These further numbers aren't settled. A state at a charge of 0 isn't counted, since a carrier is bound less than in r²SCAN with its self-interaction taken out. If it is counted, then by HSE06's own states, at +1 and 0, (+1/0) lies 0.12 eV inside the conduction band.", "No starting structure put a second electron into the first one's distortion, so a state with two may lie lower than any here, which would deepen its level or add one.", "HSE06 often makes so wide a gap too narrow, by a few tenths of an eV or, in the widest, by over 2 eV, so levels may lie further from one edge or both than is given, and one just inside the true gap may be missed.", "The remaining notes are on the crystal's structure and ground state.", "The crystal lies 7 meV per atom above another structure of this formula, one from the Materials Project in space group P4_2/mnm."]}, "run_times": {"this_property": ["Our DFT code, r²SCAN single point (12 atoms, 72 k-points): 3 s on 4 vCPUs (AMD EPYC 9R05).", "Our DFT code, HSE06 single point with band energies (12 atoms, 54 k-points, bands at 1 k-point): 17 s on 16 vCPUs (AMD EPYC).", "Our DFT code, r²SCAN single point with band energies (12 atoms, 192 k-points, bands at 4 k-points): 9 s on 4 vCPUs (AMD EPYC).", "Our DFT code, r²SCAN DFPT Γ-point phonons, permittivity and Born charges with their ground state (12 atoms, 72 k-points, further k-points of its own for the field's response): 13 s on 16 vCPUs (AMD EPYC).", "pydefect, finite-size charge corrections, 12 runs: 2 to 3 s each on 4 vCPUs (AMD EPYC), summing to 34 s.", "Its runs, timed or not, include those on the perfect crystal, and the semilocal search for the defect's structures."]}}